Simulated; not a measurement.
{"formula": "MgZnS2", "space_group": "Cm", "property": "spin–orbit splittings at the band edges", "method": {"name": "r²SCAN with spin–orbit coupling", "program": "dft", "known_error": "In our tests on 11 semiconductors with no atom heavier than tellurium, r²SCAN's split-off energies were typically 5% under the measured ones (in Carrier and Wei, arXiv:cond-mat/0403409), while its gaps are usually too narrow, and its spin splittings have had only one test against measurement (Sakano et al., arXiv:1205.3005)."}, "notes": ["The bands, and so the gap, were made self-consistent with spin–orbit coupling, with no atom moved.", "The remaining notes are on the crystal's structure and ground state.", "The gap in r²SCAN is typically 20 to 30% too narrow, by our tests."], "structure": {"cell": {"a": 14.416, "b": 3.909, "c": 6.788, "beta": 117.96}, "sites": [["Mg", "2a", 0, 0, 0], ["Mg", "2a", 0.2449, 0, 0.9081], ["Zn", "2a", 0.494, 0, 0.4919], ["Zn", "2a", 0.7488, 0, 0.4172], ["S", "2a", 0.0535, 0, 0.7088], ["S", "2a", 0.3083, 0, 0.3136], ["S", "2a", 0.5636, 0, 0.2397], ["S", "2a", 0.8093, 0, 0.8012]], "relaxed_in": "r²SCAN", "starting_structure": "a calculated one from the Alexandria database"}, "values": {"r²SCAN_gap_without_the_coupling_eV": 3.25, "r²SCAN_gap_with_the_coupling_eV": 3.23, "valence_top_at": "Γ", "conduction_bottom_at": "Γ", "valence_split_off_energy_eV": 0.066, "valence_spin_splitting_meV": 0, "valence_spin_splitting_coefficient_α_eV_Å": 0.07, "conduction_spin_splitting_meV": 0, "conduction_spin_splitting_coefficient_α_eV_Å": "under 0.05"}, "ground_state": {"method": "r²SCAN", "program": "dft", "energy_above_hull_meV_per_atom": 28, "magnetic_order": "none"}, "notes_on_the_results": {"notes": ["Without the coupling, the valence edge at Γ has three levels within 19 meV. With it, the second pair of levels there lies 10 meV lower than the first, and the third 72 meV lower. That fits one threefold level which the crystal field has split, with a split-off energy of 66 meV, though the levels' orbitals weren't examined.", "Without the coupling, the conduction edge isn't a threefold level that lies clear of the other bands, so it gets no split-off energy.", "Spins at the valence edge: the band's two branches lie within 1 meV of each other. Near Γ they part by 2αk, with a linear coefficient α of 0.07 eV Å along [0 1 0] and next to nothing across it. The spins keep mostly to one axis, roughly along [1 0 3]. Their component along it makes up 100% of their squared length, with each direction of k weighted by its splitting squared. Rashba's pattern makes up 51% of the spins' squared length, with the same weights.", "Spins at the conduction edge: the band's two branches lie within 1 meV of each other. Near Γ they have no splitting that is linear in k, or one with a coefficient under 0.05 eV Å. The fit gives about 0.007, which is too small to be resolved here."]}, "run_times": {"this_property": ["r²SCAN+SOC single point with band energies (8 atoms, 60 k-points, with a search for the band edges over many further k-points): 25 s on 16 vCPUs (AMD EPYC)."]}}